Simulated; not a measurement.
{"formula": "La2CuZrO6", "space_group": "P2_1/m", "property": "relaxed structure and formation energy", "method": {"name": "r²SCAN", "program": "dft", "known_error": "On oxides and halides in our tests, it missed measured formation enthalpies by 0.07 eV per atom and volumes by 1% on average. Its competing phases and elements may have used any of our builds. Put on one zero, their energies agreed within 0.13 meV per atom in nine of ten, but about one magnetic run in fifty ended in another state."}, "notes": ["A learned potential took the relaxation's first steps, and DFT finished it. No distortion of lower symmetry was looked for, except any that an order of spins or orbitals brings, so the crystal may be unstable against one.", "The hull is built from a list of measured and predicted phases of these elements, in the same method. Most of those were relaxed by a learned potential and then loosely by DFT, which in a few left the potential's cell as it was.", "In our tests the cohesive energies of 22 transition metals missed by 0.4 eV per atom on average, and a compound carries its elements' errors in proportion.", "A label such as La1 counts that element's sites, in the structure's order.", "Our list of phases has no other structure of this formula, so none was compared.", "The relaxed crystal is itself among the listed phases, one from the Materials Project.", "r²SCAN can choose the wrong magnetic order, or give one to a crystal that really has none."], "caution": "Some of these results are doubtful; see the notes after them.", "values": {"formation_energy_eV_per_atom": -3.145, "energy_above_hull_meV_per_atom": 29, "cohesive_energy_eV_per_atom": 6.59, "band_gap_eV": 0.77, "gap_is_direct": false, "least_direct_gap_eV": 0.84, "density_g_per_cm3": 6.61, "volume_Å3_per_atom": 13.28, "magnetic_order": "antiferromagnetic", "kind_of_order_is_decided_in_this_method": true, "net_moment_μB_per_formula_unit": 0.0, "dimensions_of_bonding": 3, "is_polar": false, "nearest_neighbours_Å": {"Cu–O": 1.97, "Zr–O": 2.08, "La–O": 2.35}, "neighbours": {"La1": "9 O at 2.45 to 2.95 Å [1 more O at 3.23 Å]", "La2": "9 O at 2.36 to 2.90 Å", "La3": "7 O at 2.35 to 3.04 Å [2 more O at 3.23 Å]", "La4": "8 O at 2.45 to 2.70 Å [3 more O at 3.63 to 3.67 Å]", "Cu1 and Cu2": "6 O (4 at 1.97 to 2.01 and 2 at 2.42 to 2.44 Å) [CuO₆ octahedron, uneven bonds, angles 84 to 96°]", "Zr1 and Zr2": "6 O at 2.08 to 2.11 Å [ZrO₆ octahedron, angles 83 to 97°]", "O1 and O2": "2 Zr at 2.09 to 2.11 Å (136 to 139° apart) and 2 La at 2.51 to 2.80 Å", "O3": "2 Cu at 1.97 Å (167° apart) and 3 La (1 at 2.35, 1 at 2.45 and 1 at 2.90 Å)", "O4": "2 Cu at 1.99 Å (159° apart) and 4 La (2 at 2.47 to 2.51 and 2 at 2.95 to 3.04 Å)", "O5": "1 Zr at 2.08 Å, 3 La (1 at 2.37, 1 at 2.56 and 1 at 2.83 Å) and 1 Cu at 2.42 Å", "O6": "2 Zr at 2.09 and 2.10 Å (138° apart) and 2 La at 2.47 and 2.89 Å", "O7": "2 Cu at 2.00 and 2.01 Å (155° apart) and 3 La (1 at 2.45, 1 at 2.64 and 1 at 2.67 Å)", "O8": "1 Zr at 2.08 Å, 3 La (1 at 2.36, 1 at 2.70 and 1 at 2.71 Å) and 1 Cu at 2.44 Å"}, "shortest_distances_of_other_pairs_Å": {"La–Cu": 3.17, "La–Zr": 3.44, "La–La": 3.77, "Cu–Cu": 3.91, "Zr–Zr": 3.91}, "lowest_mixture_of_other_formulas": [{"formula": "La2Zr2O7", "space_group": "Fd-3m", "share_of_atoms": 0.55, "formation_energy_eV_per_atom": -3.801, "structure_is_from": "the Materials Project"}, {"formula": "La2CuO4", "space_group": "I4/mmm", "share_of_atoms": 0.35, "formation_energy_eV_per_atom": -2.874, "structure_is_from": "the Materials Project"}, {"formula": "CuO", "space_group": "C2/c", "share_of_atoms": 0.1, "formation_energy_eV_per_atom": -0.771, "structure_is_from": "the Materials Project"}], "energy_above_that_mixture_meV_per_atom": 29}, "structure": {"cell": {"a": 7.83, "b": 7.839, "c": 8.657, "beta": 91.8}, "sites": [["La", "2e", 0.207, 0.25, 0.2391], ["La", "2e", 0.2285, 0.25, 0.8051], ["La", "2e", 0.7176, 0.25, 0.2276], ["La", "2e", 0.7149, 0.25, 0.7917], ["Cu", "2a", 0, 0, 0], ["Cu", "2b", 0.5, 0, 0], ["Zr", "2c", 0, 0, 0.5], ["Zr", "2d", 0.5, 0, 0.5], ["O", "2e", 0.0834, 0.25, 0.5393], ["O", "2e", 0.4709, 0.25, 0.4123], ["O", "2e", 0.5266, 0.25, 0.0123], ["O", "2e", 0.9696, 0.25, 0.9683], ["O", "4f", 0.0533, 0.5566, 0.7309], ["O", "4f", 0.2484, 0.5529, 0.4273], ["O", "4f", 0.2506, 0.0312, 0.042], ["O", "4f", 0.4378, 0.0545, 0.7265]], "relaxed_in": "r²SCAN", "before_relaxation": {"source": "a calculated one from the Materials Project", "space_group": "P2_1/m", "cell": {"a": 7.904, "b": 7.922, "c": 8.692, "beta": 92.15}, "sites": [["La", "2e", 0.2034, 0.25, 0.2407], ["La", "2e", 0.231, 0.25, 0.8069], ["La", "2e", 0.7151, 0.25, 0.2285], ["La", "2e", 0.7167, 0.25, 0.7942], ["Cu", "2a", 0, 0, 0], ["Cu", "2b", 0.5, 0, 0], ["Zr", "2c", 0, 0, 0.5], ["Zr", "2d", 0.5, 0, 0.5], ["O", "2e", 0.0857, 0.25, 0.5363], ["O", "2e", 0.4708, 0.25, 0.412], ["O", "2e", 0.5279, 0.25, 0.0108], ["O", "2e", 0.9713, 0.25, 0.9685], ["O", "4f", 0.0579, 0.5568, 0.7322], ["O", "4f", 0.2481, 0.5535, 0.4229], ["O", "4f", 0.2495, 0.0319, 0.0469], ["O", "4f", 0.4338, 0.0532, 0.7272]]}}, "notes_on_the_results": {"notes": ["Through its 7 to 9 O, each La shares faces with 1 to 2 La, 0 to 4 Cu and 0 to 2 Zr, edges with 2 to 3 La, 0 to 4 Cu and 2 Zr, and corners with 5 to 8 La, 0 to 2 Cu and 0 to 2 Zr. Through its 6 O, Cu1 shares faces with 4 La, edges with 4 La, and corners with 4 Cu (Cu–O–Cu 155 to 159°) and 2 Zr. Through its 6 O, Cu2 shares faces with 4 La, edges with 2 La, and corners with 2 La, 4 Cu (Cu–O–Cu 155 to 167°) and 2 Zr. Through its 6 O, Zr1 shares faces with 2 La, edges with 2 La, and corners with 4 La, 2 Cu and 4 Zr (Zr–O–Zr 138 to 139°). Through its 6 O, Zr2 shares edges with 6 La, and corners with 2 La, 2 Cu and 4 Zr (Zr–O–Zr 136 to 138°).", "The formation energy is relative to double hcp La, fcc Cu, ω-Zr (lower in r²SCAN than its usual form) and O₂ molecules.", "The band gap is indirect, from the zone-boundary point k = (0, 0, 0.5) to Γ. The least direct gap lies at the zone-boundary point k = (0, 0, 0.5). Here k is in the reciprocal axes of the conventional cell.", "Without a U, the gap in r²SCAN of a compound with moments on an open d shell can be several times too narrow."]}, "run_times": {"relaxation_and_ground_state": ["The learned potential PET-MAD, first guess at the structure, which DFT may not use (40 atoms): 16 s on 4 vCPUs (AMD EPYC).", "r²SCAN single point, 23 runs: from 13 s (40 atoms, 36 k-points, light settings) to 2.1 min (40 atoms, 200 k-points, spin-polarised) on 16 vCPUs (AMD EPYC), summing to 14 min.", "r²SCAN relaxation, 4 runs (40 atoms, spin-polarised): from 45 s (36 k-points, 6 steps) to 1.7 min (90 k-points, 7 steps) on 16 vCPUs (AMD EPYC), summing to 4.7 min.", "r²SCAN single point with band energies, 2 runs (40 atoms, 90 k-points, spin-polarised): 77 s (bands at 30 k-points) and 2.5 min (bands at 155 k-points) on 16 vCPUs (AMD EPYC).", "Together these used 5.9 vCPU-hours."]}}